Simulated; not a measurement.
{"formula": "La3Zn4Ge2", "space_group": "C2/m", "property": "plasma frequency and Fermi velocity", "method": {"name": "r²SCAN", "program": "The DFT code and BoltzTraP2 26.3.1", "known_error": "In our tests on 28 metals, its plasma frequencies missed the measured ones by 13% in the median and were mostly too high, most of all in the magnets Fe and FeSn, at 1.7 and 2.6 times the measured."}, "notes": ["BoltzTraP2 interpolated the bands from 319 irreducible k-points. The sums over the Fermi surface are at 300 K, without spin–orbit coupling. The plasma frequency is Drude's, unscreened. All electrons are taken to have one mean free path λ, which isn't calculated. Correlations that make electrons heavier are left out."], "structure": {"cell": {"a": 11.418, "b": 4.328, "c": 8.717, "beta": 103.81}, "sites": [["La", "2a", 0, 0, 0], ["La", "4i", 0.3289, 0, 0.3452], ["Zn", "4i", 0.0296, 0, 0.367], ["Zn", "4i", 0.2572, 0, 0.9277], ["Ge", "4i", 0.3871, 0, 0.724]], "relaxed_in": "r²SCAN", "starting_structure": "a calculated one from the Alexandria database"}, "values": {"plasma_frequency_eV": 2.19, "rms_fermi_velocity_1e5_m_per_s": 3.32, "resistivity_times_mean_free_path_1e-16_ohm_m2": 36.0, "lowest_plasma_frequency_eV": 1.66, "highest_plasma_frequency_eV": 2.7, "resistivity_times_mean_free_path_along_best_axis_1e-16_ohm_m2": 24.1, "resistivity_times_mean_free_path_along_worst_axis_1e-16_ohm_m2": 61.7}, "ground_state": {"method": "r²SCAN", "program": "dft", "energy_above_hull_meV_per_atom": 15, "magnetic_order": "none"}, "notes_on_the_results": {"notes": ["The plasma frequency is 2.70 eV along b, 2.09 at 8° from a and 1.66 at 8° from the normal to the ab plane, with a root mean square of 2.19. On their own k-mesh, these sums have 0.39 states per eV and atom at the Fermi level.", "The resistivity times λ is 24.1 × 10⁻¹⁶ Ω m² along b, 38.8 at 12° from a and 61.7 at 12° from the normal to the ab plane, with a harmonic mean of 36.0."]}, "run_times": {"this_property": ["r²SCAN single point with band energies, 3 runs (9 atoms, 240 k-points): from 11 s (bands at 112 k-points) to 22 s (bands at 319 k-points) on 16 vCPUs (AMD EPYC), summing to 53 s.", "BoltzTraP2, band interpolation and Boltzmann transport, 2 runs (9 atoms, 6 bands): 4 s (112 irreducible k-points) and 4 s (319 irreducible k-points) on 4 vCPUs (AMD EPYC).", "Together these used 15 vCPU-minutes."]}}